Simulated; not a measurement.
{"formula": "C8H5CrNO3", "space_group": "P2_1/c", "property": "Bader charges", "method": {"name": "r²SCAN+rVV10, with Bader's analysis of the density", "program": "our DFT code", "known_error": "In our tests on over 100 crystals, our DFT code's and VASP's mean charges of an element differed by 0.01 e in the median, and by about 0.3 e at most, in perchlorates, where our DFT code's match a calculation with all the electrons."}, "notes": ["Sites are numbered by element in the order of the structure's list, and are given only where an element's atoms differ by 0.05 e or more.", "A Bader charge is not an oxidation state: in a salt it's usually smaller, and in an alloy it also counts how the atoms share the space.", "Our own script averages the atoms' charges, and gives any maximum of the density on a bond between two like atoms of a non-metal or metalloid to those atoms.", "The remaining notes are on the crystal's structure and ground state.", "In a crystal of molecules, the gap in r²SCAN+rVV10 was typically 35 to 45% narrower than by G₀W₀ in our tests."], "structure": {"cell": {"a": 10.511, "b": 7.438, "c": 10.774, "beta": 112.47}, "sites": [["N", "4e", 0.1529, 0.2294, 0.2518], ["H", "4e", 0.0145, 0.5406, 0.3949], ["H", "4e", 0.0303, 0.6262, 0.8189], ["H", "4e", 0.2382, 0.0161, 0.091], ["H", "4e", 0.3434, 0.1043, 0.3436], ["H", "4e", 0.4017, 0.253, 0.5657], ["Cr", "4e", 0.261, 0.0144, 0.8207], ["C", "4e", 0.0633, 0.1492, 0.7685], ["C", "4e", 0.0882, 0.0574, 0.8894], ["C", "4e", 0.1833, 0.6119, 0.1644], ["C", "4e", 0.213, 0.0901, 0.9985], ["C", "4e", 0.2722, 0.1984, 0.359], ["C", "4e", 0.305, 0.2177, 0.9847], ["C", "4e", 0.3318, 0.6915, 0.4133], ["C", "4e", 0.4163, 0.0354, 0.7846], ["O", "4e", 0.1321, 0.6891, 0.0642], ["O", "4e", 0.3782, 0.6802, 0.9749], ["O", "4e", 0.4852, 0.5492, 0.7386]], "relaxed_in": "r²SCAN+rVV10", "starting_structure": "a measured one from the Crystallography Open Database"}, "values": {"mean_charges_e": {"N": -1.24, "H": 0.13, "Cr": 1.19, "C": 0.39, "O": -1.22}, "charges_of_unlike_sites_e": {"C1": 0.39, "C2": -0.11, "C3": 0.87, "C4": -0.09, "C5": 0.41, "C6": -0.11, "C7": 0.86, "C8": 0.87}, "mean_basin_volumes_Å3": {"N": 14.8, "H": 5.6, "Cr": 8.9, "C": 10.2, "O": 19.5}}, "ground_state": {"method": "r²SCAN+rVV10", "program": "our DFT code", "energy_above_hull_meV_per_atom": 422, "magnetic_order": "none"}, "notes_on_the_results": {"notes": ["The remaining notes are on the crystal's structure and ground state.", "Its volume ends 8% smaller than in the measured structure from which it began. The calculation leaves out thermal and zero-point expansion."]}, "run_times": {"this_property": ["Our DFT code, r²SCAN+rVV10 single point with Bader charges (72 atoms, 60 k-points): 1.7 min on 16 vCPUs (Intel Xeon)."]}}